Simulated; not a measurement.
{"formula": "NaCeIn2Br6", "space_group": "R3", "property": "orbital make-up of the electronic states", "method": {"name": "r²SCAN+U (U = 1 eV on Ce), with Löwdin's projections of the states", "program": "dft", "known_error": "We haven't tested it with a U on an f shell, and without a U another choice of orbitals often changes a share by 10 to 60% of itself, and typically moves a centre by 0.1 eV, or by 0.3 for an early metal's d and 0.7 for a metal's p."}, "notes": ["The DFT code projects the states on free atoms' orbitals, made orthogonal by Löwdin's method, and our own script averages over energy, so counts and shares are approximate.", "A shell's centre is the mean energy of the middle 80% of its filled states, over all its element's atoms, and its marks are the means around their 10% and 90% points. Its count includes its share of the bonds, so a formally empty shell has one too.", "Energies are from the valence-band top, and states are counted down to −12 eV, or −17 for Ce 5d, In 5s, In 5p and Br 4p. A shell may have gaps between its marks, so its centre is a mean and needn't be a level. Weight in a distant band can pull a mark far out, and the centre too.", "The U lowers the filled states of the shell that it acts on and raises the empty ones, so these figures depend on its size.", "The shares of the highest filled and the lowest empty state are means over any states that are degenerate with them. Those within 0.3 eV can differ, since a flatter band nearby can outweigh that state.", "The rest of the states lies in shells that aren't named, such as most elements' outer s, or in no orbital, as between the atoms. Most metals' empty p shells aren't projected on, so their neighbours' counts and shares take in part of that weight.", "The d shell of Ce is wide enough to take in part of the neighbours' states, so its weight in the filled states can be too high.", "These states are calculated without spin–orbit coupling, which would split Br 4p, Ce 4f and In 5p.", "The remaining notes are on the crystal's structure and ground state.", "In our tests on UO₂, CeO₂ and CeF₃, the gap in r²SCAN+U was about 1 to 3 eV too narrow (against the measured gaps in Chen and Kaltsoyannis, J. Phys. Chem. C 126, 11426, 2022; Lukens et al., Chemical Science, 2023; and Itoh et al., Journal of Luminescence, 2009).", "r²SCAN+U can choose the wrong magnetic order, or give one to a crystal that really has none."], "caution": "The crystal's structure or ground state is in some doubt; see the notes after the results.", "structure": {"cell": {"a": 8.008, "c": 19.684}, "sites": [["Na", "3a", 0, 0, 0], ["Ce", "3a", 0, 0, 0.4957], ["In", "3a", 0, 0, 0.282], ["In", "3a", 0, 0, 0.7862], ["Br", "9b", 0.0844, 0.3457, 0.5708], ["Br", "9b", 0.0819, 0.7244, 0.0688]], "relaxed_in": "r²SCAN+U (U = 1 eV on Ce)", "starting_structure": "a calculated one from the Alexandria database"}, "values": {"filled_shells": {"Ce 5d": {"electrons_per_atom": 1.6, "centre_eV": null, "lower_mark_eV": null, "upper_mark_eV": -1.8}, "Ce 4f": {"electrons_per_atom": 1.2, "centre_eV": -0.12, "lower_mark_eV": -1.8, "upper_mark_eV": 0.0}, "In 5s": {"electrons_per_atom": 1.9, "centre_eV": -2.4, "lower_mark_eV": -4.3, "upper_mark_eV": -0.5}, "In 5p": {"electrons_per_atom": 0.7, "centre_eV": null, "lower_mark_eV": null, "upper_mark_eV": -1.6}, "Br 4p": {"electrons_per_atom": 5.4, "centre_eV": -2.34, "lower_mark_eV": -3.5, "upper_mark_eV": -1.4}}, "shares_within_0.3_eV_of_the_valence_band_top_percent": {"Ce 4f": 100}, "shares_within_0.3_eV_of_the_conduction_band_bottom_percent": {"Ce 4f": 96, "Br 4p": 3, "the rest": 1}, "shares_of_the_highest_filled_state_percent": {"Ce 4f": 99}, "shares_of_the_lowest_empty_state_percent": {"Ce 4f": 96, "Br 4p": 2, "the rest": 1}, "other_spins_edge_below_the_valence_band_top_eV": 0.46, "other_spins_edge_above_the_conduction_band_bottom_eV": 0.86, "top_and_bottom_have_opposite_spins": false}, "ground_state": {"method": "r²SCAN+U", "program": "dft", "energy_above_hull_meV_per_atom": 35, "magnetic_order": "ferromagnetic", "kind_of_order_is_decided_in_this_method": false}, "notes_on_the_results": {"notes": ["Part of Ce 5d lies far down, among the s bands, which pull its lower mark down to −13.9 eV, and can pull its centre too, which comes out at −3.97 eV, so neither is given as a value.", "Part of In 5p lies far down, among the s bands, which pull its lower mark down to −14.4 eV, and can pull its centre too, which comes out at −3.84 eV, so neither is given as a value.", "The remaining notes are on the crystal's structure and ground state.", "The magnetic order is undecided, since the lowest states are too close to rank with confidence. The spins lie 8.0 Å or more apart and hardly couple, so they would be paramagnetic at all but the lowest temperatures.", "The electrons with a U may settle in several states, and this is the lowest that a search found in this cell."]}, "run_times": {"this_property": ["r²SCAN+U single point with density of states (10 atoms, 4×4×4 k-mesh, 9×9×9 k-mesh for the density of states, spin-polarised): 86 s on 16 vCPUs (Intel Xeon)."]}}